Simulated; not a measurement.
{"formula": "InGaSe2", "space_group": "I4/mcm", "property": "relaxed structure and formation energy", "method": {"name": "r²SCAN+rVV10", "program": "dft"}, "notes": ["The hull is built from a list of measured and predicted phases of these elements, in the same method. Most of those were relaxed by a learned potential and then loosely by DFT, which in a few left the potential's cell as it was.", "The states at the Fermi level are averaged over about 0.1 eV.", "The formation energy is relative to fcc In, α-Ga and trigonal Se."], "caution": "Some of these results are doubtful; see the notes after them.", "values": {"formation_energy_eV_per_atom": -0.627, "energy_above_hull_meV_per_atom": 38, "cohesive_energy_eV_per_atom": 3.4, "band_gap_eV": 0.0, "states_at_fermi_level_per_eV_per_atom": 0.07, "unenhanced_sommerfeld_coefficient_mJ_per_K2_per_mol_of_atoms": 0.16, "density_g_per_cm3": 5.67, "volume_Å3_per_atom": 25.1, "magnetic_order": "none", "dimensions_of_bonding": 3, "is_polar": false, "nearest_neighbours_Å": {"Ga–Se": 2.41, "In–In": 3.02}, "neighbours": {"In": "2 In at 3.02 Å and 4 Se at 3.05 Å", "Ga": "4 Se at 2.41 Å [GaSe₄ tetrahedron, angles 102 to 113°]", "Se": "2 Ga at 2.41 Å (78° apart) and 2 In at 3.05 Å"}, "shortest_distances_of_other_pairs_Å": {"Ga–Ga": 3.02}, "lowest_mixture_of_other_formulas": [{"formula": "GaSe", "space_group": "R3m", "share_of_atoms": 0.5, "formation_energy_eV_per_atom": -0.676, "structure_is_from": "the Materials Project"}, {"formula": "InSe", "space_group": "R3m", "share_of_atoms": 0.5, "formation_energy_eV_per_atom": -0.654, "structure_is_from": "the Materials Project"}], "energy_above_that_mixture_meV_per_atom": 38}, "structure": {"cell": {"a": 8.15, "c": 6.045}, "sites": [["In", "4c", 0, 0, 0], ["Ga", "4b", 0, 0.5, 0.25], ["Se", "8h", 0.1629, 0.6629, 0]], "relaxed_in": "r²SCAN+rVV10", "before_relaxation": {"source": "a calculated one from the Materials Project", "space_group": "P4/ncc", "origin_choice": 2, "cell": {"a": 8.287, "c": 6.336}, "sites": [["In", "4c", 0.25, 0.25, 0.1448], ["Ga", "4b", 0.75, 0.25, 0], ["Se", "8f", 0.0887, 0.9113, 0.25]]}}, "notes_on_the_results": {"notes": ["DFT reaches this structure both by itself and after a learned potential has taken the relaxation's first steps. No distortion of lower symmetry was looked for, except any that an order of spins or orbitals brings, so the crystal may be unstable against one.", "The crystal's relaxation began in space group P4/ncc with 16 atoms in the primitive cell, and ended within 0.03 Å of the higher symmetry of space group I4/mcm.", "Through its 4 Se, In shares corners with 4 In (In–Se–In 142°) and 8 Ga. Through its 4 Se, Ga shares edges with 2 Ga, and corners with 8 In.", "Learned potentials relaxed some other structures of this formula and put them higher, and DFT didn't calculate them, so one may still be lower.", "No moments survive from a start with parallel spins.", "It has no gap, as the valence and conduction bands overlap, by at least 0.63 eV."], "on_the_method": {"known_error": "On compounds with a large volume per atom in our tests, it missed measured formation enthalpies by 0.06 eV per atom and volumes by 1.7% on average. Its competing phases and elements may have used any of our builds. Put on one zero, their energies agreed within 0.13 meV per atom in nine of ten, but about one magnetic run in fifty ended in another state."}}, "run_times": {"relaxation_and_ground_state": ["The learned potential PET-MAD, first guess at the structure, which DFT may not use (16 atoms): 12 s on 4 vCPUs (AMD EPYC).", "r²SCAN+rVV10 single point, 7 runs: from 11 s (8 atoms, 192 k-points, light settings) to 37 s (16 atoms, 24 k-points, spin-polarised) on 4 vCPUs (Intel Xeon), summing to 2.8 min.", "r²SCAN+rVV10 single point, 2 runs (16 atoms): 11 s (72 k-points, spin-polarised, light settings) and 14 s (216 k-points) on 16 vCPUs (Intel Xeon).", "r²SCAN+rVV10 relaxation, 5 runs: from 9 s (8 atoms, 192 k-points, 4 steps) to 26 s (16 atoms, 96 k-points, 7 steps) on 16 vCPUs, summing to 92 s.", "r²SCAN+rVV10 single point with band energies, 2 runs (8 atoms, 256 k-points): 16 s (bands at 146 k-points) and 16 s (bands at 353 k-points) on 16 vCPUs (Intel Xeon).", "r²SCAN+rVV10 single point with band energies, 2 runs (8 atoms, 256 k-points): 18 s (bands at 10 k-points) and 22 s (bands at 19 k-points) on 4 vCPUs (Intel Xeon).", "Together these used 54 vCPU-minutes."]}}